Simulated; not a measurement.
{"formula": "MgZn11Al", "space_group": "C2/m", "property": "Bader charges", "method": {"name": "r²SCAN, with Bader's analysis of the density", "program": "our DFT code", "known_error": "In our tests on over 100 crystals, our DFT code's and VASP's mean charges of an element differed by 0.01 e in the median, and by about 0.3 e at most, in perchlorates, where our DFT code's match a calculation with all the electrons."}, "notes": ["Sites are numbered by element in the order of the structure's list, and are given only where an element's atoms differ by 0.05 e or more.", "A Bader charge is not an oxidation state: in a salt it's usually smaller, and in an alloy it also counts how the atoms share the space.", "Our own script averages the atoms' charges, and gives any maximum of the density on a bond between two like atoms of a non-metal or metalloid to those atoms.", "Electrons between the atoms, as in an electride, count as an atom's unless the density has a maximum there."], "structure": {"cell": {"a": 5.197, "b": 12.272, "c": 6.727, "beta": 112.95}, "sites": [["Mg", "2a", 0, 0, 0], ["Zn", "2c", 0, 0, 0.5], ["Zn", "4e", 0.25, 0.25, 0], ["Zn", "8j", 0.111, 0.39, 0.2171], ["Zn", "8j", 0.1751, 0.1765, 0.3502], ["Al", "2d", 0, 0.5, 0.5]], "relaxed_in": "r²SCAN", "starting_structure": "a calculated one from the Alexandria database"}, "values": {"mean_charges_e": {"Mg": 1.62, "Zn": -0.24, "Al": 0.99}, "charges_of_unlike_sites_e": {"Zn1": -0.38, "Zn2": -0.14, "Zn3": -0.32, "Zn4": -0.17}, "mean_basin_volumes_Å3": {"Mg": 7.1, "Zn": 16.3, "Al": 11.3}}, "ground_state": {"method": "r²SCAN", "program": "our DFT code", "energy_above_hull_meV_per_atom": 50, "magnetic_order": "none"}, "run_times": {"this_property": ["Our DFT code, r²SCAN single point with Bader charges (13 atoms, 450 k-points): 27 s on 16 vCPUs (AMD EPYC)."]}}